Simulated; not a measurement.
{"formula": "AuIn2", "space_group": "Fm-3m", "property": "vacancy", "of": {"defect": "Au vacancy", "charge": 0}, "method": {"name": "r²SCAN supercell, relaxed in a fixed cell", "program": "dft", "known_error": "In 25 pure metals the vacancy's energy was 0.3 eV from the measured one on average and up to 1.1 eV off; no alloy or metallic compound was checked, and of magnetic compounds only two oxides, whose O vacancies were 0.3 and 0.9 eV too high."}, "notes": ["It is in a supercell of 48 atoms that repeats every 11.4 Å.", "Its cell was run without spin, so no moment was looked for.", "In the compound the chemical potential of Au is at most its element's, and wherever it is lower, the vacancy costs less by as much.", "The values leave out spin–orbit coupling."], "values": {"formation_energy_with_its_atom_put_in_its_element_eV": 1.28, "the_same_with_no_atom_moved_eV": 1.6, "element_as": "fcc Au (space group Fm-3m)", "change_of_net_moment_muB": null}, "structure": {"cell": {"a": 6.571}, "sites": [["Au", "4a", 0, 0, 0], ["In", "8c", 0.25, 0.25, 0.25]], "relaxed_in": "r²SCAN", "starting_structure": "a measured one from the Crystallography Open Database"}, "ground_state": {"method": "r²SCAN", "program": "dft", "energy_above_hull_meV_per_atom": 0, "magnetic_order": "none"}, "notes_on_the_results": {"notes": ["Relaxing moves the nearest atoms: 8 In by 0.16 Å inwards on average.", "A learned potential (PET-OMat) gave DFT its first guess, and found no other low minimum by pushing the atoms around this vacancy."]}, "run_times": {"this_property": ["The learned potential PET-OMat, relaxations of a supercell with a vacancy (47 atoms, 1 defect position): 22 s on 16 vCPUs (AMD EPYC).", "r²SCAN relaxation in a fixed cell, 2 runs (3×3×3 k-mesh, 4 steps): 95 s (47 atoms) and 2.6 min (48 atoms) on 16 vCPUs (Intel Xeon).", "r²SCAN single point, 3 runs: from 4 s (3 atoms, 432 k-points) to 68 s (47 atoms, 3×3×3 k-mesh) on 4 vCPUs (Intel Xeon), summing to 78 s.", "r²SCAN single point (47 atoms, 5×5×5 k-mesh): 49 s on 16 vCPUs (Intel Xeon).", "Together these used 92 vCPU-minutes.", "Its runs, timed or not, include those on the perfect crystal, but not any shared ones behind its element's energy."]}}